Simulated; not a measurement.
{"formula": "Bi2ZnO5", "space_group": "Pbca", "property": "relaxed structure and formation energy", "method": {"name": "r²SCAN", "program": "dft", "known_error": "On oxides and halides in our tests, it missed measured formation enthalpies by 0.07 eV per atom and volumes by 1% on average. Its competing phases and elements may have used any of our builds. Put on one zero, their energies agreed within 0.13 meV per atom in nine of ten, but about one magnetic run in fifty ended in another state."}, "notes": ["A learned potential took the relaxation's first steps, and DFT finished it. No distortion of lower symmetry was looked for, except any that an order of spins or orbitals brings, so the crystal may be unstable against one.", "The values with spin–orbit coupling rest on a further run, with no atom moved. All the others leave it out. In our tests on four compounds of Pb, formation energies lay 0.12 eV per atom below measured enthalpies on average without the coupling, and 0.03 below with it.", "The hull is built from a list of measured and predicted phases of these elements, in the same method. Most of those were relaxed by a learned potential and then loosely by DFT, which in a few left the potential's cell as it was.", "Without spin–orbit coupling, which lowers free atoms of Tl, Pb, Bi and Po, the cohesive energy is too high.", "A label such as Bi1 counts that element's sites, in the structure's order.", "The formation energy is relative to rhombohedral Bi, hcp Zn and O₂ molecules.", "The gap of an oxide of Zn, Cd, In or tetravalent Sn in r²SCAN is often half the real one."], "caution": "Some of these results are doubtful; see the notes after them.", "values": {"formation_energy_eV_per_atom": -1.202, "energy_above_hull_meV_per_atom": 33, "cohesive_energy_eV_per_atom": 3.73, "band_gap_eV": 0.74, "gap_is_direct": true, "least_direct_gap_eV": 0.74, "density_g_per_cm3": 8.39, "volume_Å3_per_atom": 13.94, "magnetic_order": "none", "formation_energy_with_spin_orbit_eV_per_atom": -1.087, "band_gap_with_spin_orbit_eV": 0.74, "least_direct_gap_with_spin_orbit_eV": 0.74, "dimensions_of_bonding": 3, "is_polar": false, "nearest_neighbours_Å": {"Zn–O": 1.95, "Bi–O": 2.07}, "neighbours": {"Bi1": "6 O at 2.07 to 2.15 Å [BiO₆ octahedron, angles 76 to 116°]", "Bi2": "6 O at 2.17 to 2.81 Å", "Zn": "5 O at 1.95 to 2.22 Å [distorted ZnO₅ trigonal bipyramid]", "O1": "3 Bi (1 at 2.11, 1 at 2.24 and 1 at 2.37 Å)", "O2 and O5": "1 Zn at 1.97 to 2.07 Å and 2 Bi at 2.12 to 2.15 Å", "O3": "1 Zn at 1.95 Å and 3 Bi (1 at 2.07, 1 at 2.52 and 1 at 2.81 Å)", "O4": "2 Zn at 2.04 and 2.22 Å and 2 Bi at 2.17 and 2.25 Å"}, "shortest_distances_of_other_pairs_Å": {"Bi–Zn": 3.22, "Bi–Bi": 3.35, "Zn–Zn": 3.53}, "lowest_mixture_of_other_formulas": [{"formula": "BiO2", "space_group": "C2/c", "share_of_atoms": 0.75, "formation_energy_eV_per_atom": -1.1, "structure_is_from": "the Materials Project"}, {"formula": "ZnO", "space_group": "P6_3mc", "share_of_atoms": 0.25, "formation_energy_eV_per_atom": -1.636, "structure_is_from": "the Materials Project"}], "energy_above_that_mixture_meV_per_atom": 33}, "structure": {"cell": {"a": 5.524, "b": 16.031, "c": 10.073}, "sites": [["Bi", "8c", 0.1117, 0.0631, 0.1172], ["Bi", "8c", 0.1135, 0.2503, 0.8639], ["Zn", "8c", 0.0532, 0.1007, 0.6411], ["O", "8c", 0.0267, 0.6767, 0.3091], ["O", "8c", 0.0901, 0.5098, 0.2249], ["O", "8c", 0.1772, 0.6366, 0.9938], ["O", "8c", 0.186, 0.6733, 0.7251], ["O", "8c", 0.184, 0.5524, 0.5163]], "relaxed_in": "r²SCAN", "before_relaxation": {"source": "a calculated one from the Alexandria database", "space_group": "Pbca", "cell": {"a": 5.595, "b": 16.201, "c": 10.31}, "sites": [["Bi", "8c", 0.1107, 0.0645, 0.1162], ["Bi", "8c", 0.1131, 0.2489, 0.8624], ["Zn", "8c", 0.0512, 0.0999, 0.6411], ["O", "8c", 0.0291, 0.6796, 0.313], ["O", "8c", 0.0847, 0.5122, 0.221], ["O", "8c", 0.1758, 0.6406, 0.9932], ["O", "8c", 0.184, 0.6704, 0.7263], ["O", "8c", 0.188, 0.5514, 0.516]]}}, "notes_on_the_results": {"notes": ["Through its 6 O, Bi1 shares edges with 1 Bi and 1 Zn, and corners with 6 Bi (Bi–O–Bi 112 to 130°) and 3 Zn. Through its 6 O, Bi2 shares edges with 2 Bi and 2 Zn, and corners with 6 Bi (Bi–O–Bi 93 to 130°) and 2 Zn. Through its 5 O, Zn shares edges with 3 Bi, and corners with 5 Bi and 2 Zn (Zn–O–Zn 112°).", "No moments survive from a start with parallel spins.", "The band gap is direct, at Γ.", "Spin–orbit coupling changes the gap by at most a third, and on average narrows the direct gaps by under a third of the least one, so the bands are taken not to be inverted by it. Its band edges weren't searched for again with spin–orbit coupling, so its gap with that may be too wide."]}, "run_times": {"relaxation_and_ground_state": ["The learned potential PET-MAD, first guess at the structure, which DFT may not use (64 atoms): 12 s on 4 vCPUs (Intel Xeon).", "r²SCAN single point, 4 runs (64 atoms): from 13 s (16 k-points) to 32 s (48 k-points) on 16 vCPUs (AMD EPYC), summing to 95 s.", "r²SCAN relaxation (64 atoms, 30 k-points, 8 steps): 54 s on 16 vCPUs (AMD EPYC).", "r²SCAN single point with band energies, 2 runs (64 atoms, 30 k-points): 21 s (bands at 4 k-points) and 46 s (bands at 48 k-points) on 16 vCPUs (AMD EPYC).", "r²SCAN+SOC single point with band energies, 2 runs (64 atoms, 16 k-points, bands at 11 k-points): 82 to 92 s each on 16 vCPUs (AMD EPYC).", "Together these used 1.7 vCPU-hours."]}}